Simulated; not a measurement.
{"formula": "Cs2NaFeCl6", "space_group": "Fm-3m", "property": "the gap and the moments in a hybrid functional", "method": {"name": "a hybrid functional, starting from the crystal as relaxed in r²SCAN+U+rVV10 (U = 2.5 eV on Fe)", "program": "dft", "settings": {"hybrid": "r2SCAN0"}, "run_in": "r²SCAN0", "as_run": ["The DFT code calculated the crystal as relaxed in r²SCAN+U+rVV10, with no atom moved and in its magnetic order, in r²SCAN0, which has 25% exact exchange at every range, with the rest of exchange and correlation from r²SCAN."], "in_general": "Bands and any moments are made self-consistent in the hybrid from the ground state's magnetic order, with atoms held and without spin–orbit coupling. The less a crystal screens, the more exact exchange it needs. In our tests against 125 nonmagnetic solids' measured gaps, HSE06 was mostly nearer where PBE0 gave under 5 eV, which averaged 0.5 too wide. PBE0 was nearer above. Beyond 6.5 eV both fell short. The DFT code gives the levels and the moments, and our own scripts find the band edges among them."}, "values": {"band_gap_by_r²SCAN0_in_eV": 4.34}, "structure": {"cell": {"a": 10.265}, "sites": [["Cs", "8c", 0.25, 0.25, 0.25], ["Na", "4a", 0, 0, 0], ["Fe", "4b", 0.5, 0.5, 0.5], ["Cl", "24e", 0.2664, 0, 0]], "relaxed_in": "r²SCAN+U+rVV10 (U = 2.5 eV on Fe)", "starting_structure": "a measured one from the Crystallography Open Database"}, "notes_on_the_results": {"notes": ["The DFT code calculated the crystal as relaxed in r²SCAN+U+rVV10, with no atom moved and in its magnetic order, in r²SCAN0, which has 25% exact exchange at every range, with the rest of exchange and correlation from r²SCAN.", "Band gap (r²SCAN0): 4.34 eV, direct. That is in the zone of the magnetic cell, which is twice as large as the crystal's primitive cell and folds its bands. r²SCAN+U+rVV10's own gap is 2.33 eV, and direct.", "Moments in r²SCAN0: Fe 4.21 (4.09 before) μB, with a net moment of 0.00 μB per formula unit."]}, "run_times": {"this_calculation": ["r²SCAN0 single point with band energies (20 atoms, 18 k-points, bands at 5 k-points, spin-polarised): 2.2 min on 16 vCPUs (Intel Xeon)."]}}